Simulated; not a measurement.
{"formula": "Dy2OS2", "space_group": "Pnma", "property": "Bader charges", "method": {"name": "r²SCAN, with Bader's analysis of the density", "program": "our DFT code", "known_error": "In our tests on ten compounds of lanthanides with 4f in the core, our DFT code's charge on the lanthanide was 0.03 to 0.08 e higher than VASP's, and no other element's differed by more."}, "notes": ["Sites are numbered by element in the order of the structure's list, and are given only where an element's atoms differ by 0.05 e or more.", "A Bader charge is not an oxidation state: in a salt it's usually smaller, and in an alloy it also counts how the atoms share the space.", "Our own script averages the atoms' charges, and gives any maximum of the density on a bond between two like atoms of a non-metal or metalloid to those atoms.", "The remaining notes are on the crystal's structure and ground state.", "Dy is calculated as trivalent, with its 4f electrons held in the core, so their moment and levels are left out. Its PAW file is pslibrary's, regenerated with an added f projector that was set by agreement with VASP.", "The gap in r²SCAN is usually too narrow, but the 4f levels that are left out, above all Pr's and Tb's, can really lie inside a wide gap, and make the real one narrower still."], "structure": {"cell": {"a": 15.536, "b": 3.796, "c": 6.727}, "sites": [["Dy", "4c", 0.0408, 0.25, 0.2054], ["Dy", "4c", 0.1645, 0.25, 0.7557], ["O", "4c", 0.0307, 0.25, 0.8689], ["S", "4c", 0.3187, 0.25, 0.5454], ["S", "4c", 0.4004, 0.25, 0.0133]], "relaxed_in": "r²SCAN", "starting_structure": "a measured one from the Crystallography Open Database"}, "values": {"mean_charges_e": {"Dy": 2.05, "O": -1.39, "S": -1.36}, "charges_of_unlike_sites_e": {"Dy1": 2.11, "Dy2": 2.0}, "mean_basin_volumes_Å3": {"Dy": 14.9, "O": 12.2, "S": 28.6}}, "ground_state": {"method": "r²SCAN", "program": "our DFT code", "energy_above_hull_meV_per_atom": 12, "magnetic_order_without_4f_moments": "none"}, "run_times": {"this_property": ["Our DFT code, r²SCAN single point with Bader charges (20 atoms, 100 k-points): 46 s on 4 vCPUs (AMD EPYC)."]}}